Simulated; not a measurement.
{"formula": "CaPt3As", "space_group": "P4/nmm", "property": "orbital make-up of the electronic states", "method": {"name": "r²SCAN, with Löwdin's projections of the states", "program": "our DFT code", "known_error": "In our tests on 61 crystals, our DFT code and VASP agreed within 0.05 eV on a centre and 1 point on a share nine times in ten, but another choice of orbitals often changes a share by 10 to 60% of itself, and typically moves a centre by 0.1 eV, or by 0.3 for an early metal's d and 0.7 for a metal's p."}, "notes": ["Our DFT code projects the states on free atoms' orbitals, made orthogonal by Löwdin's method, and our own script averages over energy, so counts and shares are approximate.", "A shell's centre is the mean energy of the middle 80% of its filled states, over all its element's atoms, and its marks are the means around their 10% and 90% points. Its count includes its share of the bonds, so a formally empty shell has one too.", "Energies are from the Fermi level, and states are counted down to −12 eV, or −17 for As 4s and As 4p. A shell may have gaps between its marks, so its centre is a mean and needn't be a level. Weight in a distant band can pull a mark far out, and the centre too.", "Densities of states are of both spins, and are converged to about 5%, except beside narrow peaks and in dips. Those at the Fermi level are averaged over about 0.1 eV, so beside a steep edge they take in its tail.", "The rest of the states lies in shells that aren't named, such as most elements' outer s, or in no orbital, as between the atoms. Most metals' empty p shells aren't projected on, so their neighbours' counts and shares take in part of that weight.", "The empty d shell of Ca is projected on for the shares, and not for the counts.", "The d shell of Ca is wide enough to take in part of the neighbours' states, so its weight at the Fermi level can be too high.", "These states are calculated without spin–orbit coupling, which would split Pt 5d."], "structure": {"origin_choice": 2, "cell": {"a": 5.712, "c": 5.671}, "sites": [["Ca", "2a", 0.75, 0.25, 0], ["Pt", "2c", 0.25, 0.25, 0.1594], ["Pt", "4e", 0, 0, 0.5], ["As", "2c", 0.25, 0.25, 0.7501]], "relaxed_in": "r²SCAN", "starting_structure": "a calculated one, made by putting other elements into a structure from the Materials Project or the Crystallography Open Database and relaxing it with the learned potential PET-OMat"}, "values": {"filled_shells": {"Pt 5d": {"electrons_per_atom": 9.1, "centre_eV": -3.32, "lower_mark_eV": -5.6, "upper_mark_eV": -1.4}, "As 4s": {"electrons_per_atom": 1.6, "centre_eV": -12.62, "lower_mark_eV": -13.5, "upper_mark_eV": -6.1}, "As 4p": {"electrons_per_atom": 3.7, "centre_eV": -5.07, "lower_mark_eV": -7.4, "upper_mark_eV": -1.3}}, "states_at_the_fermi_level_per_eV_per_atom": 0.56, "mean_states_per_eV_per_atom_in_ranges_from_the_fermi_level": {"−1.5 to 0 eV": 0.54, "−0.3 to 0 eV": 0.52, "0 to 0.3 eV": 0.42, "0 to 1.5 eV": 0.37}, "shares_at_the_fermi_level_percent": {"Pt 5d": 60, "As 4p": 20, "Ca 3d": 5, "As 4s": 1, "the rest": 14}, "states_at_the_fermi_level_per_eV_per_atom_of_its_element": {"Ca 3d": 0.14, "Pt 5d": 0.56, "As 4s": 0.021, "As 4p": 0.56}}, "ground_state": {"method": "r²SCAN", "program": "our DFT code", "energy_above_hull_meV_per_atom": 18, "magnetic_order": "none"}, "notes_on_the_results": {"notes": ["Within 1.5 eV of the Fermi level the density of states, per eV and atom and averaged over about 0.1 eV, is highest (1.05) at −1.25 eV. Within 1.5 eV of the Fermi level it is lowest (0.22) at −0.45 eV."]}, "run_times": {"this_property": ["Our DFT code, r²SCAN single point with density of states, 2 runs (10 atoms, 6×6×6 k-mesh, 12×12×12 k-mesh for the density of states): 21 to 25 s each on 16 vCPUs (AMD EPYC).", "Of these, the runs added for the analysis of the shells (methods run: r²SCAN) used 5.6 vCPU-minutes.", "Of these, the runs added for the analysis of the Fermi level (methods run: r²SCAN) used 6.7 vCPU-minutes.", "A calculation may also rest on runs that weren't added for it."]}}